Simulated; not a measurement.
{"formula": "Rb2Nd(NO3)5·4H2O", "space_group": "Cc", "property": "band gap", "method": {"name": "HSE06, without phonons or spin–orbit coupling", "program": "our DFT code", "known_error": "In our tests on crystals other than halides to which it gave 4 to 6 eV, HSE06 missed 14 measured band gaps by 0.4 eV on average, nearly always too narrow, and 28 edges of absorption by as much, either way."}, "notes": ["The nitrate ion also absorbs light near 4.1 eV, by an excitation within the ion, which a band gap leaves out (in water at 303 nm: Holliman et al., 2017, Sci. Rep. 7, 11105).", "HSE06's band edges were sought on its k-mesh, at points where the ground state's bands lie at or near their edges, and where its own levels pointed to a narrower gap. So a place that symmetry doesn't fix is usually taken from those bands, and is only rough.", "Real 4f levels can lie within the gap, and absorb light below it.", "Coordinates of k are in the reciprocal axes of the conventional cell.", "The remaining notes are on the crystal's structure and ground state.", "Nd is calculated as trivalent, with its 4f electrons held in the core, so their moment and levels are left out. Its PAW file is pslibrary's, regenerated with an added f projector that was set by agreement with VASP."], "values": {"band_gap_eV": 5.64, "gap_type": "indirect, but nearly direct", "valence_top_at": "zone-boundary point k = (1, 0, 0)", "conduction_bottom_at": "near k = (0.48, 0.04, 0.23)", "least_direct_gap_eV": 5.65, "least_direct_gap_at": "zone-boundary point k = (1, 0, 0)"}, "structure": {"cell": {"a": 10.958, "b": 8.892, "c": 17.946, "beta": 102.29}, "sites": [["Rb", "4a", -0.0011, 0.1019, -0.008], ["Rb", "4a", 0.0822, 0.3945, 0.5425], ["Nd", "4a", 0.2802, 0.0609, 0.2259], ["N", "4a", 0.2674, 0.0488, 0.8856], ["N", "4a", 0.2693, 0.3384, 0.3216], ["N", "4a", 0.2734, 0.287, 0.7218], ["N", "4a", 0.3006, 0.0965, 0.577], ["N", "4a", 0.3045, 0.3149, 0.1134], ["H", "4a", -0.0024, 0.0331, 0.6812], ["H", "4a", 0.0622, 0.4015, 0.8805], ["H", "4a", 0.0701, 0.1444, 0.3885], ["H", "4a", 0.065, 0.3589, 0.753], ["H", "4a", 0.0666, 0.4682, 0.2637], ["H", "4a", 0.1788, 0.3636, 0.9419], ["H", "4a", 0.4613, 0.2429, 0.8884], ["H", "4a", 0.4929, 0.3629, 0.6992], ["O", "4a", 0.0166, 0.1861, 0.4199], ["O", "4a", 0.0165, 0.4421, 0.767], ["O", "4a", 0.0451, 0.06, 0.1833], ["O", "4a", 0.0896, 0.3753, 0.934], ["O", "4a", 0.1783, 0.3058, 0.267], ["O", "4a", 0.1807, 0.0289, 0.3456], ["O", "4a", 0.1857, 0.2121, 0.7399], ["O", "4a", 0.1977, 0.0946, 0.5988], ["O", "4a", 0.2049, 0.2419, 0.1095], ["O", "4a", 0.2598, 0.1012, 0.9476], ["O", "4a", 0.26, 0.4198, 0.7034], ["O", "4a", 0.265, 0.4457, 0.3636], ["O", "4a", 0.3186, 0.1852, 0.5281], ["O", "4a", 0.3171, 0.406, 0.064], ["O", "4a", 0.3624, 0.0705, 0.8574], ["O", "4a", 0.3637, 0.2537, 0.3304], ["O", "4a", 0.3743, 0.2177, 0.7218], ["O", "4a", 0.3831, 0.0053, 0.6093], ["O", "4a", 0.392, 0.2902, 0.1708]], "relaxed_in": "r²SCAN", "starting_structure": "a calculated one from the Materials Project"}, "ground_state": {"method": "r²SCAN", "program": "our DFT code", "energy_above_hull_meV_per_atom": 4, "band_gap_eV": 4.14, "magnetic_order_without_4f_moments": "none"}, "run_times": {"this_property": ["Our DFT code, HSE06 single point with band energies (70 atoms, 9 k-points, bands at 6 k-points): 6.6 min on 32 vCPUs (AMD EPYC)."]}}